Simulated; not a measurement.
{"formula": "KAg2BiCl6", "space_group": "R3", "property": "orbital make-up of the electronic states", "method": {"name": "r²SCAN+rVV10, with Löwdin's projections of the states", "program": "our DFT code", "known_error": "In our tests on 61 crystals, our DFT code and VASP agreed within 0.05 eV on a centre and 1 point on a share nine times in ten, but another choice of orbitals often changes a share by 10 to 60% of itself, and typically moves a centre by 0.1 eV, or by 0.3 for an early metal's d and 0.7 for a metal's p."}, "notes": ["Our DFT code projects the states on free atoms' orbitals, made orthogonal by Löwdin's method, and our own script averages over energy, so counts and shares are approximate.", "A shell's centre is the mean energy of the middle 80% of its filled states, over all its element's atoms, and its marks are the means around their 10% and 90% points. Its count includes its share of the bonds, so a formally empty shell has one too.", "Energies are from the valence-band top, and states are counted down to −12 eV, or −17 for K 3p, Bi 6s, Bi 6p and Cl 3p. A shell may have gaps between its marks, so its centre is a mean and needn't be a level. Weight in a distant band can pull a mark far out, and the centre too.", "The shares of the highest filled and the lowest empty state are means over any states that are degenerate with them. Those within 0.3 eV can differ, since a flatter band nearby can outweigh that state.", "The rest of the states lies in shells that aren't named, such as most elements' outer s, or in no orbital, as between the atoms. At the lowest empty state it is so large that the named shells are a poor description. Most metals' empty p shells aren't projected on, so their neighbours' counts and shares take in part of that weight.", "These states are calculated without spin–orbit coupling, which would split Bi 6p.", "The remaining notes are on the crystal's structure and ground state.", "r²SCAN+rVV10 puts Cu's and Ag's filled d levels too high, so such a compound's gap is typically 1 to 2 eV too narrow, and can close.", "With spin–orbit coupling a gap in r²SCAN+rVV10 is usually too narrow, so it needn't be nearer the real one than the gap without."], "structure": {"cell": {"a": 7.091, "c": 18.785}, "sites": [["K", "3a", 0, 0, 0], ["Ag", "3a", 0, 0, 0.1995], ["Ag", "3a", 0, 0, 0.7204], ["Bi", "3a", 0, 0, 0.5203], ["Cl", "9b", 0.0141, 0.3409, 0.7831], ["Cl", "9b", 0.0788, 0.7273, 0.279]], "relaxed_in": "r²SCAN+rVV10", "starting_structure": "a calculated one from the Alexandria database"}, "values": {"filled_shells": {"K 3p": {"electrons_per_atom": 6.0, "centre_eV": -12.62, "lower_mark_eV": -12.7, "upper_mark_eV": -12.6}, "Ag 4d": {"electrons_per_atom": 9.9, "centre_eV": -1.91, "lower_mark_eV": -3.6, "upper_mark_eV": -0.6}, "Bi 6s": {"electrons_per_atom": 2.0, "centre_eV": -9.93, "lower_mark_eV": -13.7, "upper_mark_eV": -2.9}, "Bi 6p": {"electrons_per_atom": 1.8, "centre_eV": null, "lower_mark_eV": null, "upper_mark_eV": -2.9}, "Cl 3p": {"electrons_per_atom": 5.6, "centre_eV": -2.9, "lower_mark_eV": -4.5, "upper_mark_eV": -1.1}}, "shares_within_0.3_eV_of_the_valence_band_top_percent": {"Ag 4d": 52, "Cl 3p": 46, "the rest": 1}, "shares_within_0.3_eV_of_the_conduction_band_bottom_percent": {"Bi 6p": 51, "Cl 3p": 19, "the rest": 28}, "shares_of_the_highest_filled_state_percent": {"Ag 4d": 51, "Cl 3p": 48, "the rest": 1}, "shares_of_the_lowest_empty_state_percent": {"Bi 6p": 30, "Cl 3p": 12, "Bi 6s": 2, "the rest": 56}}, "ground_state": {"method": "r²SCAN+rVV10", "program": "our DFT code", "energy_above_hull_meV_per_atom": 34, "magnetic_order": "none"}, "notes_on_the_results": {"notes": ["Part of Bi 6p lies far down, among the s bands, which pull its lower mark down to −15.1 eV, and can pull its centre too, which comes out at −5.61 eV, so neither is given as a value.", "The highest energy at which K 3p holds most of the states is −12.57 eV, and the next band begins 2.15 eV above that."]}, "run_times": {"this_property": ["Our DFT code, r²SCAN+rVV10 single point with density of states (10 atoms, 5×5×5 k-mesh, 10×10×10 k-mesh for the density of states): 52 s on 16 vCPUs (Intel Xeon)."]}}